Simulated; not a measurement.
{"step": "Al(C2H5)3* → Al(C2H5)2* + C2H5*", "covered_by": "Al*, 24 in the cell, or 17.1 a nm²", "face": "Al₃Ti(110)", "about": "Part of a network of reactions for the thermal atomic layer deposition of Al3Ti on itself. The slab was cut from the crystal at rev-vdW-DF2's lattice (a = 3.833, c = 8.610 Å), and is 8.1 Å thick, with its lowest 57% of atoms held and Al outermost. In rev-vdW-DF2 it had the lowest surface energy of 23 endings of 9 low-index faces that aren't polar, each in its smallest cell, at chemical potentials midway between those of the film's equilibria with its two neighbouring solids. In rev-vdW-DF2's tests of this slab with Cl, CO and an adatom, a finer k-mesh than the energies' moved an energy of adsorption by up to 0.03 eV (1.9%), a wider cell (where the site was the same) by 0.007 eV (0.5%), and more held layers by 0.07 eV (4.5%), where the percentages are of those energies' mean size.", "method": "Plane-wave PAW DFT in our DFT code. rev-vdW-DF2 made the structures and vibrations, from starts that learned potentials proposed, and r²SCAN+rVV10, optB88-vdW and RPBE are single points on those structures. optB88-vdW is close kin to rev-vdW-DF2, so their agreement shows little. RPBE has no dispersion, so it binds large fragments too weakly, to the slab and to each other. A star marks what is adsorbed. Energies are electronic, with no zero-point energy unless they say so. PET-MAD ran with D3 dispersion. The slab is Al66Ti18, with its lowest 48 atoms held, in a cell of 1.40 nm² by 30 Å, with a dipole correction. Its k-mesh is 2×2 shifted for structures and 3×3 shifted for energies, which are extrapolated from a Gaussian smearing of 0.2 eV. Each energy had a search for lower electronic states. rev-vdW-DF2's also tested for a magnet, and the other methods have spin only where it found one. In a bond or a structure the slab's atoms are marked (s) and the layer's (l), and z is from the slab's highest atom under the layer alone. Atoms count as bonded within 1.22 times the sum of their covalent radii plus 0.1 Å, and hollows of different stacking aren't told apart. Wavenumbers are with the slab held still, so by the reduced mass the stretch of a bond to one of its atoms is too low, by up to about half where that atom is much the lighter. The layer is held still too, so the stretch of a heavy atom's bond to one of its light atoms can be several times too low. The layer serves as the surface. Its atoms stay near their places in the lowest arrangement found in which all touch the slab, and none of the slab's moves by over about 1.8 Å. Each energy is taken against that layer alone. Whatever the equation names is added to the whole layer. Whether such a layer would form, or last at a process's temperature, isn't tested here. Each reactant and product is at its lowest found, in a cell of its own with the whole layer.", "the_layer_alone_in_rev-vdW-DF2": {"copies_by_their_bonds": {"Al to 1 Al": 12, "Al to 5 Al": 6, "Al to 4 Al and 1 Ti": 6}, "contacts_of_bonding_length_between_copies": {"Al–Al": 72}}, "search": "The learned potential PET-MAD began 18 scans and 40 guesses with the bonds half made, and refined the lowest. DFT tried 3 of its lowest paths, and a lower one may exist. Moves between sites are taken to be faster than the step.", "known_errors": ["Against 15 barriers of small molecules on Ru, Rh, Ir and NiAl, derived from measurements (three are those of functionals that match molecular beams, one of them RPBE), the mean absolute error was 0.41 eV (46% of the mean size) in rev-vdW-DF2, 0.50 (55%) in r²SCAN+rVV10, 0.35 (39%) in optB88-vdW and 0.16 (18%) in RPBE. On average rev-vdW-DF2 put the 7 from the gas 0.56 eV (77%) too low, the 5 splittings on the surface 0.29 eV (31%) too low and the 3 recombinations 0.28 eV (22%) too high. In rev-vdW-DF2, 29 differences between them of over 0.2 eV (0.87 on average) were 58% off, and 86% had the right sign. So rev-vdW-DF2 missed our pass mark (0.2 eV and 25%, with differences under 50% off and 85% right in sign). RPBE met it. Trends between faces are barely tested. No measured case had a halogen, a precursor or a large ligand, or was on Mo or a silicide.", "In all 26 whole reactions that were checked against tabulated enthalpies (of metal halides, carbonyls and RuO₄), all four methods put the way from the gaseous precursor to the film too far uphill, by a mean 1.6 to 1.9 eV a molecule (47% to 57% of the mean size). Their spread doesn't show this error, and how it's shared among the steps is unknown.", "That check is of clean faces. Among spectators only two values were checked, water's binding among O on Ru and CO's barrier to burning among O on Rh (with 0.44 of a layer, against the measured 0.5), and the mean absolute error was 0.18 eV (20% of the mean size) in rev-vdW-DF2, 0.33 (37%) in r²SCAN+rVV10, 0.18 (21%) in optB88-vdW and 0.27 (30%) in RPBE. These are too few for a pass.", "A lower arrangement may exist. A fragment that is no step's reactant has seldom had such a start.", "Of 161 random states and tops on covered faces, a search twice as long from another seed found one lower by over 0.1 eV for 29 (18%), by 1.12 eV at most, and only a higher one for 25. It found one for 1 of the 2 that had none.", "In 14 random cases with no spin in the narrower cells, VASP's r²SCAN+rVV10 gave the saddles' heights over their two ends within 0.008 eV of this program's on average (1.0% of their mean size), and 0.04 eV at worst."], "outcome": "The top is a saddle that was converged on DFT's forces, with a negative curvature along its mode. DFT relaxations from its two sides gave the structures before and after it. Those could stop at 0.05 eV/Å, so either may be a shelf and no true minimum.", "top_above_the_reactants_eV": {"covered": {"rev-vdW-DF2": 0.17, "r²SCAN+rVV10": 0.32, "optB88-vdW": 0.1, "RPBE": 0.13, "range": "0.22 eV, 122% of their mean size (0.22 eV without RPBE)"}}, "top_above_the_free_molecule_eV": {"covered": {"rev-vdW-DF2": -0.78, "r²SCAN+rVV10": -0.62, "optB88-vdW": -0.96, "RPBE": 0.33, "range": "1.29 eV, 192% of their mean size (0.34 eV without RPBE)", "signs": "differ, but only by RPBE's"}}, "rates": {"about": "By transition-state theory, at kT/h over the highest in free energy of the top and the two sides, with no tunnelling, diffusion or count of equivalent paths. Where two fragments meet, a constant is per site, and is to be multiplied by both coverages. The adsorbate's atoms vibrate harmonically on a rigid slab, with imaginary modes and those under 50 cm⁻¹ raised to that, which understates the entropy of what is loosely bound. They leave out the layer's own vibrations and the entropy of its arrangements. The products apart have no energy here, so no rise to them is counted.", "°C": [200, 300, 400], "forward": {"rev-vdW-DF2_zero_point_change_to_the_top_eV": 0.01, "rev-vdW-DF2_prefactor_over_the_top_at_300_°C_per_s": "5.3e+12", "log10_rate_constant_per_s": {"rev-vdW-DF2": [10.8, 11.1, 11.4], "r²SCAN+rVV10": [9.2, 9.9, 10.3], "optB88-vdW": [11.6, 11.8, 12.0], "RPBE": [11.3, 11.5, 11.7], "range": [2.4, 1.9, 1.7], "range_without_RPBE": [2.4, 1.9, 1.7]}}, "from_the_gas": {"about": "Of an ideal gas that is trapped at every collision, and then either leaves or takes this step, on 15 sites a nm².", "collisions_per_site_and_s_at_10_Pa": [7600.0, 6900.0, 6300.0], "log10_chance_per_collision": {"rev-vdW-DF2": [0.0, 0.0, -0.1], "r²SCAN+rVV10": [0.0, -0.3, -0.7], "optB88-vdW": [0.0, 0.0, 0.0], "RPBE": [-9.1, -8.3, -7.7], "range": [9.1, 8.3, 7.7], "range_without_RPBE": [0.0, 0.3, 0.7]}}}, "in_rev-vdW-DF2": {"apart": {"Al(C2H5)3*": "Al to 2 Al"}, "along_the_path": {"before": {"eV_against_the_top_on_the_structures_mesh": -0.15, "parting_Al1–C2_Å": 2.2, "bonded": "Al to 2 Al; C to 1 Al"}, "top": {"eV_against_the_top_on_the_structures_mesh": 0.0, "parting_Al1–C2_Å": 3.08, "bonded": "Al to 1 Al; C to 1 Al"}, "after": {"eV_against_the_top_on_the_structures_mesh": -0.18, "parting_Al1–C2_Å": 4.04, "bonded": "Al to 2 Al; C to 1 Al"}}, "at_the_top": {"bonds_to_the_slab_Å": {"Al1–Al(l)": [2.57], "C2–Al(l)": [2.03]}, "own_bonds_Å": {"C2–C5": 1.53, "Al1–C9": 1.99, "C9–C12": 1.54, "Al1–C16": 1.98, "C16–C19": 1.54}, "bader_charge_e": -0.33, "bader_charges_e": {"Al1": 1.87, "C2": -0.65, "C5": 0.03, "C9": -0.66, "C12": 0.03, "C16": -0.66, "C19": 0.03}, "work_function_eV": {"the_layer_alone": 4.32, "with_it": 4.14}, "wavenumbers_cm-1": "41i 38 39 50 62 67 70 88 95 112 121 178 181 193 214 219 244 292 425 517 549 565 624 637 864 887 907 923 925 932 965 974 976 1148 1158 1163 1187 1206 1211 1355 1360 1361 1384 1389 1393 1432 1434 1439 1445 1446 1453 2879 2891 2903 2904 2906 2912 2913 2927 2943 2955 2963 2964 2973 2978 2983", "structure_Å": "Al1 0.00 0.00 5.15; C2 2.97 -0.81 5.33; H3 3.55 -1.75 5.31; H4 2.04 -1.09 5.85; C5 3.72 0.26 6.14; H6 3.87 -0.05 7.19; H7 3.18 1.22 6.16; H8 4.72 0.46 5.71; C9 -0.57 -1.71 5.98; H10 -0.11 -1.75 6.99; H11 -0.13 -2.55 5.42; C12 -2.09 -1.90 6.10; H13 -2.57 -1.09 6.68; H14 -2.57 -1.91 5.11; H15 -2.35 -2.85 6.59; C16 0.18 1.70 6.15; H17 0.76 2.43 5.55; H18 0.77 1.52 7.06; C19 -1.20 2.29 6.51; H20 -1.79 1.60 7.13; H21 -1.80 2.51 5.61; H22 -1.11 3.24 7.07; Al(l) 0.10 0.24 2.59; Al(l) 2.75 -0.34 3.36"}}, "notes": ["On the clean face's lowest proposed path DFT found no saddle, as it only falls towards the products, so there is no top to compare.", "In RPBE the reactant lies above the free molecule at this structure, so barriers and rates from that state mean little there."], "notes_on_the_results": {"doubts": ["The top moves an atom of the slab or the layer by 0.87 Å, so it doesn't simply lie on the face as that was cut."]}, "run_times": ["a search for a fragment's layers with the learned potential PET-MAD (114 atoms): 1,811 s on 16 vCPUs (AMD EPYC).", "anneals by molecular dynamics, and relaxations with a learned potential, and not DFT (108 atoms): 63 s on one shared H100.", "relaxations with a learned potential, and not DFT (108 atoms): 2 s on one shared H100.", "rev-vdW-DF2 relaxation of a slab in our DFT code, 4 runs (108 atoms): 74 to 186 s each on 16 vCPUs (AMD EPYC, Intel Xeon).", "rev-vdW-DF2 single point on a slab in our DFT code, with a search for lower electronic states, 4 runs (108 to 130 atoms): 25 to 293 s each on 16 vCPUs (AMD EPYC).", "a search for a fragment's poses with the learned potential PET-MAD (130 atoms): 1,487 s on 16 vCPUs (AMD EPYC).", "a search for a step's saddles with the learned potential PET-MAD (130 atoms): 1,264 s on 16 vCPUs (AMD EPYC).", "rev-vdW-DF2 search for a saddle and its ends in our DFT code, with the learned potential PET-MAD choosing the steps (130 atoms): 801 s on 16 vCPUs (AMD EPYC).", "r²SCAN+rVV10 single point on a slab in our DFT code, with a search for lower electronic states, 2 runs (108 to 130 atoms): 122 to 376 s each on 16 vCPUs (AMD EPYC, Intel Xeon).", "optB88-vdW single point on a slab in our DFT code, with a search for lower electronic states, 2 runs (108 to 130 atoms): 81 to 91 s each on 16 vCPUs (Intel Xeon).", "RPBE single point on a slab in our DFT code, with a search for lower electronic states, 2 runs (108 to 130 atoms): 51 to 61 s each on 16 vCPUs (Intel Xeon).", "rev-vdW-DF2 force constants of an adsorbate by finite differences in our DFT code, 4 runs (130 atoms): 495 to 1,515 s each on 16 vCPUs (AMD EPYC, Intel Xeon)."]}